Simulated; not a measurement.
{"formula": "LaCuS2", "space_group": "P2_1/c", "property": "lattice thermal conductivity", "of": {"temperature_K": 300}, "method": {"name": "the phonons' Boltzmann equation with three-phonon, four-phonon and isotope scattering, and wave-like tunnelling between branches, on forces from r²SCAN", "program": "The DFT code, phono3py 4.13 and FourPhonon 1.3, with our own scripts for the force constants", "known_error": "In our tests near 300 K, some in PBEsol, crystals that were too anharmonic for this method or had imaginary modes came out at 0.3 to 4 times the measured value."}, "notes": ["Wavevectors q are in the reciprocal axes of the conventional cell.", "The remaining notes are on the crystal's structure and ground state.", "A real form can lie above another if it is made at high pressure or temperature. DFT can also misrank two forms, as r²SCAN puts rutile above anatase, and hcp Co above bcc.", "r²SCAN puts Cu's and Ag's filled d levels too high, so such a compound's gap is typically 0.6 to 1.1 eV too narrow, and can close."], "caution": "Some of these results are doubtful; see the notes after them.", "values": {"conductivity_W_per_m_K": null}, "structure": {"cell": {"a": 6.618, "b": 7.311, "c": 6.929, "beta": 98.05}, "sites": [["La", "4e", 0.1898, 0.0534, 0.301], ["Cu", "4e", 0.4258, 0.6608, 0.4496], ["S", "4e", 0.092, 0.7261, 0.4984], ["S", "4e", 0.4156, 0.1173, 0.725]], "relaxed_in": "r²SCAN", "starting_structure": "a measured one from the Crystallography Open Database"}, "ground_state": {"method": "r²SCAN", "program": "dft", "energy_above_hull_meV_per_atom": 12, "magnetic_order": "none"}, "notes_on_the_results": {"notes": ["The conductivity isn't settled, since at 300 K the calculated widths of its phonons are on average 8.6% of their frequencies, and we trust this perturbation theory only up to 8%. Without four-phonon scattering, whose calculated rates are unsure once they are so high, the mean width would be 4.9%. The fitted force constants give no imaginary phonon.", "The solution itself came to 0.88 W/(m K), as a mean over directions. That and the figures below may be far off, and count as no values. In our tests, crystals that were too anharmonic mostly came out at 0.4 to 0.9 times their measured conductivities, but CuI at 4 times. The force constants were fitted to the forces in 86 randomly displaced supercells, with Born charges found by perturbation theory with r²SCAN.", "By direction, the solution came to 0.84 W/(m K) along a, 0.90 along b and 0.90 along c.", "The heat capacity is 1.87 MJ/(m³ K). In displacements as large as classical thermal motion's, the cubic forces are 20% of the harmonic ones. The strongest bonds set that figure, which says little of a loosely held atom. Over all the modes, most of which carry little heat, the phonons' widths are on average 8.6% of their frequencies, and would be 4.9% without four-phonon scattering. Four-phonon collisions make 28% of the scattering of those that carry the heat.", "Half of the heat is carried by phonons below 36 cm⁻¹, and nine tenths below 143, in a spectrum that reaches 311 and whose widest gap runs from 165 to 184. Half is carried by free paths of over 13 nm, in modes that hold 0.38% of the heat capacity. Half is carried by phonons that are faster than 2.3 km/s, and half by those that live longer than 4.8 ps. These medians follow whichever modes still carry the heat, so more scattering can raise them.", "By frequency, in steps of 25 cm⁻¹ from zero, the shares of the heat are 31, 32, 5, 14, 4, 4, 1, 0, 2 and 3%, with 3% above 250. By branch, counted from the lowest at each wavevector, the first 6 carry 29, 28, 8, 1, 1 and 1%, and the other 42 together 34%.", "These are the 8 modes with the largest shares of the heat on this mesh of 441 wavevectors, each with its number of equivalent wavevectors, its frequency, speed and lifetime, and their joint share: branch 1 at q = (0, 0, 1/7), ×2, 18 cm⁻¹, 2.6 km/s, 40 ps, 5.0%; branch 1 at q = (1/9, 0, 0), ×2, 14 cm⁻¹, 2.5 km/s, 51 ps, 4.6%; branch 2 at q = (0, 1/7, 1/7), ×4, 26 cm⁻¹, 2.8 km/s, 19 ps, 4.3%; branch 2 at q = (1/9, 0, 0), ×2, 17 cm⁻¹, 3.0 km/s, 32 ps, 3.9%; branch 2 at q = (0, 1/7, 0), ×2, 20 cm⁻¹, 3.0 km/s, 20 ps, 3.2%; branch 1 at q = (0, 1/7, 1/7), ×4, 26 cm⁻¹, 2.5 km/s, 16 ps, 3.1%; branch 3 at q = (1/9, 0, 0), ×2, 25 cm⁻¹, 4.3 km/s, 9.3 ps, 2.4%; branch 3 at q = (1/9, 0, −1/7), ×2, 38 cm⁻¹, 4.4 km/s, 6.9 ps, 2.1%. The modes nearest Γ also stand for the longer waves that the mesh misses, so their shares, and those of the lowest frequencies, depend on the mesh. The four-phonon rates are sampled at random, so the lifetime and share of a mode that is scattered mostly that way can be far off.", "It would be 42% higher without four-phonon scattering, the same with one isotope of each element, and the same by relaxation times, which treat every collision as resisting the flow. Tunnelling between modes gives 30% of it, or 0.26 W/(m K), which is left out of the shares of the heat above. Our own correction for the longest sound waves, which phono3py's mesh samples poorly, gives 12% of the conductivity. In grains of 100 nm, whose walls scatter every phonon, it is 0.75 W/(m K), or 85% as much. Of the heat in those grains, tunnelling aside, half is carried below 43 cm⁻¹ and nine tenths below 198, and the lowest three branches carry 56%. With the bulk crystal's tunnelling, the conductivity within such a grain is 0.69 W/(m K) along a, 0.80 along b and 0.76 along c. Tunnelling isn't calculated again for the mean values without four-phonon scattering, with one isotope of each element and in grains, but is held at 0.26 W/(m K).", "By the fitted force constants, the lowest optical mode at Γ is 49 cm⁻¹, with 94% of its kinetic energy on Cu; and the lowest mode of the waves that double the cell, at q = (1/2, 0, 0), is 46 cm⁻¹, with 69% of its kinetic energy on Cu and 25% on La.", "At 300 K its phonons are strongly damped. Heat then also shifts their frequencies, which is left out, and can change the value by a third or more.", "A separate calculation of its harmonic spectrum, by frozen waves, found no imaginary mode at its own wavevectors.", "The remaining notes are on the crystal's structure and ground state.", "The crystal lies 12 meV per atom above another structure of this formula, one from our own calculations in space group Pnma."]}, "run_times": {"this_property": ["Drawing of randomly displaced supercells: 1 s on 4 vCPUs (Intel Xeon).", "r²SCAN single point, 90 runs: from 10 s (48 atoms, 6 k-points) to 88 s (80 atoms, 12 k-points) on 16 vCPUs (AMD EPYC), summing to 40 min.", "r²SCAN DFPT permittivity and Born charges with their ground state (16 atoms, 48 k-points, 5×5×5 k-mesh for the density and further k-points of its own for the field's response): 87 s on 16 vCPUs (AMD EPYC).", "phono3py and FourPhonon, phonon Boltzmann transport with three-phonon scattering and randomly sampled four-phonon processes, after a fit of force constants to given forces (16 atoms, 441 three-phonon q-points): 4.9 min on 16 vCPUs (Intel Xeon).", "Together these used 12 vCPU-hours."]}}